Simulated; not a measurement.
{"formula": "Co3RhS6", "space_group": "R-3", "property": "spin–orbit splittings at the band edges", "method": {"name": "r²SCAN with spin–orbit coupling", "program": "dft", "known_error": "In our tests on 11 semiconductors with no atom heavier than tellurium, r²SCAN's split-off energies were typically 5% under the measured ones (in Carrier and Wei, arXiv:cond-mat/0403409), while its gaps are usually too narrow, and its spin splittings have had only one test against measurement (Sakano et al., arXiv:1205.3005)."}, "notes": ["The bands, and so the gap, were made self-consistent with spin–orbit coupling, with no atom moved.", "The crystal has an inversion, which with time reversal keeps every level twofold, so no band's spins are split.", "Coordinates of k are in the reciprocal axes of the conventional cell."], "caution": "The crystal's structure or ground state is in some doubt; see the notes after the results.", "structure": {"cell": {"a": 5.766, "c": 16.179}, "sites": [["Co", "3a", 0, 0, 0], ["Co", "6c", 0, 0, 0.3212], ["Rh", "3b", 0, 0, 0.5], ["S", "18f", 0.0086, 0.3207, 0.5947]], "relaxed_in": "r²SCAN", "starting_structure": "a calculated one from the Alexandria database"}, "values": {"r²SCAN_gap_without_the_coupling_eV": 0.07, "r²SCAN_gap_with_the_coupling_eV": 0.06, "valence_top_at": "near k = (0.26, 0, 0.68)", "conduction_bottom_at": "Γ", "valence_spin_splitting_meV": 0, "valence_spin_splitting_coefficient_α_eV_Å": 0, "conduction_spin_splitting_meV": 0, "conduction_spin_splitting_coefficient_α_eV_Å": 0}, "ground_state": {"method": "r²SCAN", "program": "dft", "energy_above_hull_meV_per_atom": 58, "magnetic_order": "none"}, "notes_on_the_results": {"notes": ["Without the coupling, neither edge is a threefold level that lies clear of the other bands, so no split-off energy is given.", "The remaining notes are on the crystal's structure and ground state.", "In r²SCAN, a gap as narrow as this crystal's is often half the real one, or less."]}, "run_times": {"this_property": ["r²SCAN+SOC single point with band energies (10 atoms, 200 k-points, with a search for the band edges over many further k-points): 20 s on 16 vCPUs (AMD EPYC)."]}}